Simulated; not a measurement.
{"material": "Fm-3m Ir(111) on P4₂/n Nb₃Si(110)", "family": "joints between two conductors", "design": {"substrate": "Nb3Si", "film": "Ir", "fit": 1}, "method": "One abrupt interface between two stoichiometric slabs in vacuum, at 0 K, with the film strained to the substrate. Indices are on the axes of each space group's standard setting. Each crystal was relaxed beforehand in r²SCAN+rVV10 in VASP. The learned potential PET-MAD ranked its faces and endings, and with D3 chose the arrangement, and but for magnetic metals and some other magnets set the film's thinning and inner displacements and each slab's far face, which DFT holds as they are. r²SCAN+rVV10 in our DFT code (PAW, 480 eV, dipole correction) relaxed up to 6 Å on each side of the interface, and the same atoms of each slab alone, for up to three pairs of endings. The values are those of the pair with the highest work of separation less the cost of its two cuts, which is the potential's less what the bare slabs gain in DFT.", "check_against_measurements": {"summary": "The works were compared with published values for 30 pairs. The 6 pairs of solid elements, whose values rest on estimated surface energies, were 0.27 J/m² off (root mean square), but the 24 of a metal on a carbide, nitride or boride, mostly measured as liquid drops and then raised by 28% (the median by which the solid metals' calculated surface energies exceed their liquids' measured surface tensions), were 1.3 J/m² too high on average, and their differences hardly beat predicting none (1.15 against 1.26 J/m²). The work functions of 41 faces, nearly all of elements, were 0.31 eV off, and 0.11 eV too low on average. Works between other compounds, and the distance, are unchecked. About a fifth of the library was added after this comparison: most of its magnets, ordered alloys and semimetals, every crystal of over 24 atoms, and those with Pr, Nd or a noble gas.", "properties": {"work of separation": {"bar": "missed, with an error in a change of 1.18 J/m², against a bar of 0.45 and 1.44 for predicting no change", "least_change_taken_as_resolved": "1.45 J/m²"}, "contact potential": {"bar": "missed, with an error in a change of 0.41 eV, against a bar of 0.30 and 0.82 for predicting no change", "least_change_taken_as_resolved": "0.45 eV"}}}, "warnings": ["Only those faces of Nb₃Si that have small cells were tried, so it may have one of lower energy.", "Nothing tests how far the two crystals would react in time, or whether this interface could be grown. Other faces, endings or oxygen contents can give very different values."], "substrate": {"formula": "Nb3Si", "space_group": "P4_2/n", "lattice_lengths_A": [10.206, 10.206, 5.192], "face": "(110)", "cells_in_the_ending": 1, "outer_planes_before_relaxing": "Nb₆, Nb₂ at 0.3 Å, Nb₂ at 1.5 Å, Si₂ at 2.1 Å", "on_the_relaxed_bare_face": "each element's outermost atom lies at a depth of 0.0 Å for Nb and 2.1 Å for Si", "bare_work_function_eV": 4.45}, "film": {"formula": "Ir", "space_group": "Fm-3m", "lattice_lengths_A": [3.833, 3.833, 3.833], "face": "(111)", "cells_in_the_ending": 1, "outer_planes_before_relaxing": "Ir, Ir at 2.2 Å", "note": "The lattice lengths are the unstrained crystal's, and the bare levels the strained film's.", "bare_work_function_eV": 5.61}, "fit": "12 cells of Ir(111) on 1 of Nb₃Si(110), with [10-1] along [001], in 74.9 Å² and 136 atoms; the film is strained by +2.5% and −4.2% in the plane and +0.5% along its normal", "values": {"work_of_separation_J_per_m2": 6.26, "shortest_distance_across_A": 2.48, "contact_potential_eV": 1.16}, "standard_errors": {}, "definitions": {"work_of_separation_J_per_m2": "The energy to part the interface into two relaxed slabs, with the film still strained.", "shortest_distance_across_A": "The shortest distance between an atom of the substrate and one of the film.", "contact_potential_eV": "The film's work function less the substrate's, on the bare faces that join."}, "search": ["the learned potential PET-MAD, with D3's dispersion, relaxed 48 placings of 3 pairs of endings, and has a work of separation of 6.35 J/m² for this one", "Nb₃Si ends, before relaxing and in one cell of its face, in Nb₆, Nb₂ at 0.3 Å, Nb₂ at 1.5 Å, Si₂ at 2.1 Å"], "other_endings": ["in the same DFT with Nb₃Si ending in Nb₄, Nb₂Si₂ at 0.5 Å, Si₂ at 1.0 Å, Nb₂ at 1.6 Å, which ranks 0.99 J/m² behind: contact potential +1.87 eV and work of separation 5.10 J/m², with a bare work function of 3.74 eV for Nb₃Si and Ir–Si nearest across (its joined cell's furthest atom, of Ir, moved 0.52 Å)", "in the same DFT with Nb₃Si ending in Nb₂, Si₂ at 0.6 Å, Nb₂Si₂ at 1.1 Å, Nb₄ at 1.5 Å, which ranks 1.40 J/m² behind: contact potential +1.52 eV and work of separation 4.88 J/m², with a bare work function of 4.09 eV for Nb₃Si and Ir–Si nearest across (its joined cell's furthest atom, of Nb, moved 0.79 Å)"], "bonding": "shortest distance across 2.48 Å (Ir–Nb, the film's atom first); contacts within 1.17 times their covalent radii and 0.7 Å of both atoms' shortest: Ir–Nb 40.0 per nm² at 2.48–3.09 Å", "structure": {"cell_A": [[5.192, 0.0, 0.0], [0.0, 14.434, 0.0], [0.0, 0.0, 40.32]], "symbols": "Nb Nb Si Si Si Si Nb Nb Nb Nb Nb Nb Nb Nb Nb Nb Nb Nb Si Si Si Si Nb Nb Nb Nb Nb Nb Nb Nb Nb Nb Nb Nb Si Si Si Si Nb Nb Nb Nb Nb Nb Nb Nb Nb Nb Nb Nb Si Si Si Si Nb Nb Nb Nb Nb Nb Nb Nb Nb Nb Ir Ir Ir Ir Ir Ir Ir Ir Ir Ir Ir Ir Ir Ir Ir Ir Ir Ir Ir Ir Ir Ir Ir Ir Ir Ir Ir Ir Ir Ir Ir Ir Ir Ir Ir Ir Ir Ir Ir Ir Ir Ir Ir Ir Ir Ir Ir Ir Ir Ir Ir Ir Ir Ir Ir Ir Ir Ir Ir Ir Ir Ir Ir Ir Ir Ir Ir Ir Ir Ir Ir Ir", "substrate_atoms": 64, "positions_from_the_learned_potential_A": [[5.0, 3.41, 7.18], [2.79, 10.63, 7.18], [3.64, 1.24, 7.2], [4.15, 8.45, 7.2], [1.37, 5.52, 7.65], [1.23, 12.74, 7.64], [1.09, 0.95, 7.88], [1.51, 8.17, 7.88], [4.0, 6.04, 8.07], [3.79, 13.26, 8.07], [2.59, 3.42, 8.48], [0.01, 10.64, 8.48], [0.14, 3.82, 9.81], [2.45, 11.04, 9.81], [4.04, 1.19, 9.86], [3.75, 8.41, 9.86], [1.43, 6.34, 10.18], [1.17, 13.56, 10.17], [1.48, 1.69, 10.32], [1.11, 8.91, 10.32], [4.05, 5.96, 10.69], [3.74, 13.18, 10.69], [2.79, 3.7, 11.37], [5.0, 10.92, 11.37], [2.67, 0.69, 12.46], [5.12, 7.91, 12.46], [0.17, 2.3, 12.54], [2.42, 9.51, 12.54], [2.42, 12.14, 12.72], [0.17, 4.92, 12.72], [5.12, 13.74, 12.8], [2.67, 6.52, 12.8], [5.02, 10.74, 13.94], [2.77, 3.52, 13.94], [3.74, 8.5, 14.55], [4.05, 1.28, 14.55], [1.14, 12.75, 14.96], [1.45, 5.53, 14.96], [1.18, 8.16, 15.08], [1.41, 0.94, 15.08], [3.78, 13.27, 15.29], [4.01, 6.05, 15.29], [2.54, 10.66, 15.53], [0.05, 3.45, 15.53], [0.13, 10.98, 16.91], [2.47, 3.77, 16.92], [4.07, 8.38, 17.18], [3.72, 1.17, 17.18], [1.44, 13.53, 17.4], [1.16, 6.31, 17.4], [1.52, 8.93, 17.53], [1.07, 1.71, 17.53], [4.09, 13.12, 17.88], [3.71, 5.91, 17.89], [2.89, 10.89, 18.61], [4.9, 3.67, 18.62], [2.73, 7.92, 19.72], [5.05, 0.7, 19.72], [0.28, 9.38, 19.78], [2.32, 2.16, 19.78], [2.25, 4.9, 19.84], [0.36, 12.12, 19.84], [5.01, 6.47, 19.97], [2.77, 13.68, 19.97], [1.95, 5.21, 33.14], [3.24, 4.38, 30.96], [3.24, 5.95, 28.76], [1.95, 5.12, 26.51], [3.28, 4.31, 24.29], [3.3, 5.92, 22.02], [3.24, 2.8, 33.14], [4.54, 1.97, 30.96], [4.54, 3.54, 28.76], [3.27, 2.73, 26.53], [4.58, 1.91, 24.28], [4.66, 3.48, 21.11], [4.54, 5.21, 33.14], [0.65, 4.38, 30.96], [0.64, 5.95, 28.76], [4.55, 5.12, 26.54], [0.65, 4.24, 24.34], [0.74, 5.77, 22.21], [0.65, 2.8, 33.14], [1.94, 1.97, 30.96], [1.94, 3.54, 28.76], [0.66, 2.71, 26.54], [2.0, 1.91, 24.35], [2.02, 3.5, 22.12], [1.95, 0.4, 33.14], [3.24, 14.0, 30.96], [3.24, 1.14, 28.76], [1.94, 0.31, 26.53], [3.22, 13.91, 24.33], [3.39, 1.16, 21.98], [3.24, 12.43, 33.14], [4.54, 11.59, 30.96], [4.54, 13.16, 28.76], [3.23, 12.34, 26.54], [4.51, 11.53, 24.29], [4.48, 13.14, 22.01], [4.54, 0.4, 33.14], [0.65, 14.0, 30.96], [0.64, 1.14, 28.76], [4.54, 0.32, 26.53], [0.62, 13.95, 24.31], [0.78, 1.06, 22.1], [0.65, 12.43, 33.14], [1.94, 11.59, 30.96], [1.94, 13.16, 28.76], [0.64, 12.34, 26.51], [1.94, 11.46, 24.33], [1.86, 12.99, 22.21], [1.95, 10.02, 33.14], [3.24, 9.19, 30.96], [3.24, 10.76, 28.76], [1.92, 9.93, 26.54], [3.2, 9.13, 24.28], [3.13, 10.71, 21.1], [3.24, 7.61, 33.14], [4.54, 6.78, 30.96], [4.54, 8.35, 28.76], [3.24, 7.53, 26.53], [4.56, 6.7, 24.32], [4.39, 8.39, 21.98], [4.54, 10.02, 33.14], [0.65, 9.19, 30.96], [0.64, 10.76, 28.76], [4.52, 9.94, 26.53], [0.59, 9.13, 24.34], [0.57, 10.72, 22.12], [0.65, 7.61, 33.14], [1.94, 6.78, 30.96], [1.94, 8.35, 28.76], [0.65, 7.53, 26.53], [1.97, 6.73, 24.31], [1.81, 8.27, 22.1]], "relaxed_positions_A": [[5.0, 3.41, 7.18], [2.79, 10.63, 7.18], [3.64, 1.24, 7.2], [4.15, 8.45, 7.2], [1.37, 5.52, 7.65], [1.23, 12.74, 7.64], [1.09, 0.95, 7.88], [1.51, 8.17, 7.88], [4.0, 6.04, 8.07], [3.79, 13.26, 8.07], [2.59, 3.42, 8.48], [0.01, 10.64, 8.48], [0.14, 3.82, 9.81], [2.45, 11.04, 9.81], [4.04, 1.19, 9.86], [3.75, 8.41, 9.86], [1.43, 6.34, 10.18], [1.17, 13.56, 10.17], [1.48, 1.69, 10.32], [1.11, 8.91, 10.32], [4.05, 5.96, 10.69], [3.74, 13.18, 10.69], [2.79, 3.7, 11.37], [5.0, 10.92, 11.37], [2.67, 0.69, 12.46], [5.12, 7.91, 12.46], [0.17, 2.3, 12.54], [2.42, 9.51, 12.54], [2.42, 12.14, 12.72], [0.17, 4.92, 12.72], [5.12, 13.74, 12.8], [2.67, 6.52, 12.8], [5.02, 10.74, 13.94], [2.77, 3.52, 13.94], [3.74, 8.5, 14.55], [4.05, 1.28, 14.55], [1.14, 12.75, 14.96], [1.45, 5.53, 14.96], [1.18, 8.16, 15.09], [1.41, 0.95, 15.09], [3.78, 13.27, 15.28], [4.01, 6.05, 15.28], [2.56, 10.67, 15.56], [0.03, 3.46, 15.56], [0.14, 10.98, 16.92], [2.46, 3.76, 16.92], [4.09, 8.38, 17.19], [3.7, 1.16, 17.19], [1.45, 13.51, 17.41], [1.15, 6.3, 17.41], [1.55, 8.93, 17.53], [1.05, 1.71, 17.53], [4.08, 13.1, 17.87], [3.71, 5.88, 17.87], [2.91, 10.86, 18.71], [4.88, 3.64, 18.71], [2.72, 7.86, 19.72], [5.07, 0.65, 19.72], [0.27, 9.34, 19.79], [2.32, 2.12, 19.79], [2.26, 4.89, 19.85], [0.33, 12.11, 19.85], [5.0, 6.46, 19.96], [2.79, 13.68, 19.96], [1.95, 5.26, 33.16], [3.25, 4.42, 30.99], [3.24, 5.99, 28.78], [1.95, 5.17, 26.55], [3.27, 4.33, 24.33], [3.29, 5.92, 22.06], [3.25, 2.85, 33.16], [4.54, 2.02, 30.99], [4.54, 3.59, 28.78], [3.26, 2.77, 26.56], [4.58, 1.93, 24.31], [4.66, 3.48, 21.18], [4.55, 5.26, 33.16], [0.65, 4.42, 30.99], [0.65, 5.99, 28.78], [4.55, 5.16, 26.56], [0.65, 4.29, 24.36], [0.74, 5.8, 22.2], [0.65, 2.85, 33.16], [1.95, 2.02, 30.99], [1.95, 3.59, 28.78], [0.66, 2.76, 26.56], [2.0, 1.92, 24.35], [2.02, 3.51, 22.13], [1.95, 0.44, 33.16], [3.25, 14.05, 30.99], [3.24, 1.18, 28.78], [1.94, 0.35, 26.55], [3.22, 13.94, 24.35], [3.34, 1.13, 22.05], [3.25, 12.47, 33.16], [4.54, 11.64, 30.99], [4.54, 13.21, 28.78], [3.24, 12.38, 26.56], [4.52, 11.55, 24.33], [4.49, 13.14, 22.06], [4.55, 0.44, 33.16], [0.65, 14.05, 30.99], [0.65, 1.18, 28.78], [4.54, 0.35, 26.56], [0.63, 13.98, 24.32], [0.74, 1.12, 22.09], [0.65, 12.47, 33.16], [1.95, 11.64, 30.99], [1.95, 13.21, 28.78], [0.64, 12.38, 26.55], [1.95, 11.51, 24.36], [1.85, 13.02, 22.2], [1.95, 10.07, 33.16], [3.25, 9.24, 30.99], [3.24, 10.81, 28.78], [1.93, 9.97, 26.56], [3.2, 9.15, 24.31], [3.13, 10.7, 21.18], [3.25, 7.66, 33.16], [4.54, 6.83, 30.99], [4.54, 8.4, 28.78], [3.24, 7.57, 26.56], [4.57, 6.72, 24.35], [4.44, 8.35, 22.05], [4.55, 10.07, 33.16], [0.65, 9.24, 30.99], [0.65, 10.81, 28.78], [4.53, 9.98, 26.56], [0.6, 9.14, 24.35], [0.57, 10.73, 22.13], [0.65, 7.66, 33.16], [1.95, 6.83, 30.99], [1.95, 8.4, 28.78], [0.65, 7.57, 26.55], [1.96, 6.76, 24.32], [1.85, 8.34, 22.09]], "largest_force_eV_per_A": 0.008}, "run_times": ["structure search with the learned potential PET-MAD and D3 (136 atoms): 438 s on 16 vCPUs (AMD EPYC).", "r²SCAN+rVV10 relaxation of a slab in our DFT code, 7 runs (64 to 136 atoms): 70 to 815 s each on 16 vCPUs (AMD EPYC, Intel Xeon).", "r²SCAN+rVV10 single point of a slab in our DFT code, 7 runs (64 to 136 atoms): 23 to 271 s each on 16 vCPUs (AMD EPYC)."]}